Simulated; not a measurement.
{"formula": "Ni4GeSi", "space_group": "Pnma", "property": "band gap", "method": {"name": "HSE06, without phonons or spin–orbit coupling", "program": "dft", "known_error": "In our tests HSE06 closed several narrow gaps, of up to 0.3 eV, and an optical one of 0.75 eV. A zero can also be false where the real crystal has a lower symmetry."}, "structure": {"cell": {"a": 6.077, "b": 3.227, "c": 14.033}, "sites": [["Ni", "4c", 0.0062, 0.25, 0.0662], ["Ni", "4c", 0.0605, 0.25, 0.7921], ["Ni", "4c", 0.1352, 0.25, 0.5516], ["Ni", "4c", 0.119, 0.25, 0.3445], ["Ge", "4c", 0.2501, 0.25, 0.1887], ["Si", "4c", 0.2529, 0.25, 0.9413]], "relaxed_in": "r²SCAN", "starting_structure": "a calculated one from the Alexandria database"}, "values": {"band_gap_eV": 0.0}, "ground_state": {"method": "r²SCAN", "program": "dft", "energy_above_hull_meV_per_atom": 9, "band_gap_eV": 0.0, "magnetic_order": "none"}, "run_times": {"this_property": ["HSE06 single point with band energies (24 atoms, 72 k-points, bands at 6 k-points): 59 s on 16 vCPUs (AMD EPYC)."]}}